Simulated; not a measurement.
{"property": "core-level binding energies and their shifts (XPS)", "surface": "AlN(10-10), with one OH on each top Al and one H on each top N", "species": "TiCl4 (titanium tetrachloride), adsorbed whole. Its Ti is bonded to 2 O of the surface. It accepts 2 hydrogen bonds.", "structure_from": "r²SCAN+rVV10 in our DFT code relaxed it, after a search with a learned potential. It's the lowest structure found in which the adsorbate stays whole, and its reactions, which may lead lower, weren't searched for. In that functional it lies at -1.71 eV from the clean slab and the free adsorbate.", "series": ["Core levels after adsorption of the compounds MCl4 on AlN(10-10), with one OH on each top Al and one H on each top N, changing the central atom M", "Core levels after adsorption of TiCl4 on AlN(10-10), changing how the surface is ended"], "slab": "The slab was cut from the bulk crystal, with 4 bilayers and the same ending on its back. That and the lowest 2 bilayers are held. The best arrangements from annealing with the learned potential PET-MAD-S were at most 0.01 eV lower in DFT. Here its cell has 48 Al, 48 N, 12 O, 24 H, Ti and 4 Cl in all, on 0.93 nm², which makes 1.08 of the added species per nm². The clean face is metastable, as a rearranged form of a slab of 132 atoms lies about 1.3 eV lower in r²SCAN+rVV10.", "definition": "A binding energy is the energy that takes one electron out of that atom's core shell, with the other electrons relaxed and the nuclei held, as in the main line of an X-ray photoelectron spectrum (XPS). It counts from the clean face's vacuum level, with the substrate's own lines held where they are on the clean face, as spectra are aligned in practice. A measured spectrum counts from the sample's Fermi level, and so lies several eV lower, so it's the distances between the lines here, the substrate's included, that compare with one. A shift is this line less the other, so that a positive one is a higher binding energy. Its initial-state part is the change in the depth of the shell's Kohn–Sham level without a hole, and its final-state part is the rest, which is negative where the hole is better screened. Satellites, multiplets and vibrations are left out.", "method": "Plane-wave PAW DFT in VASP 6.6.1, in r²SCAN, HSE06 and PBEsol, all on that one structure, with a cutoff of 450 eV, real-space projectors, Gaussian smearing of 0.05 eV, the Γ point, and the Coulomb kernel cut off across the vacuum. The PAW files are Al_GW, N_GW, O, H, Ti_sv and Cl_GW. Each energy is the difference of two self-consistent total energies, with and without the hole (ΔSCF). The hole is spherical and has no spin, and the rest of the core is frozen. The runs have no spin. The electron leaves the slab. Our own classical correction turns the thin slab, with a hole in every cell, into a thick solid with one hole. It treats the hole as a charge in a layered dielectric (after Komsa and Pasquarello, Phys. Rev. Lett. 110, 095505, 2013), whose permittivity is the slab's own answer to a field in r²SCAN. With a hole the bands' fillings are held, with few or no empty bands, so VASP's warnings of too few bands and of their order are expected. The energy is minimised until a step gains under 3 meV, or for at most 16 steps (twice, if those still gain over 30), in PBEsol from the ground state's orbitals, and then in each other functional from the last one's. That aims at the state which grows out of the ground state, though where the hole pulls an empty level down, electrons can drift into it. Charges are Bader's, from critic2, and count the hole's own. They're only a rough guide to a shift, since a hole makes its atom's basin swell, and the border between two atoms of one element moves easily. So a species' gain of Bader electrons overstates what the hole draws from the slab, most of all where its atom is bonded to the surface. A bond here is a distance within about 0.4 Å of the sum of two covalent radii.", "scale": "The calculation gives only differences, so each functional is made to match one measured line of each element, which no shift depends on: Ti 2p3/2 at 453.8 eV from the Fermi level in titanium (as given by the X-Ray Data Booklet), with HSE06 made to match r²SCAN on TiCl4 gas instead; Cl 2p3/2 at 207.39 eV in HCl gas (as given by Beach, 1985); O 1s at 539.9 eV in H2O gas (as given by Ozaki et al., 2016); Al 2p3/2 at 72.7 eV from the Fermi level in aluminium (as given by Preobrajenski et al., 2021), with HSE06 made to match r²SCAN on AlCl3 gas instead; N 1s at 405.52 eV in NH3 gas (as given by Jana and Herbert, 2023). ", "known_errors": "Our lab check was on OH, water and small molecules on oxides, half of them on TiO₂. r²SCAN missed 14 measured shifts between two lines of one element in one sample by 0.30 eV on average, or 11% of their mean size (HSE06 by 0.31 eV and PBEsol by 0.29 eV), and by 1.1 at most, and had the right sign in 14 of the 14 of 0.2 eV or more. It missed 4 distances between lines of unlike elements by 0.34 eV on average, or 0.16% (HSE06 by 0.26 eV and PBEsol by 0.53 eV), and by 0.5 at most. That met our own marks. It had no case like this one, with such a species on this sort of substrate, so these values' errors may be larger. A transition metal's own line in a compound is less sure: r²SCAN missed 6 measured shifts of Ti, Cr, Fe and Co between gases by 0.45 eV on average, or 18% (HSE06 by 0.30 eV). The scale of Ti and Al is set in a metallic crystal, and carries over to other materials less well. On such scales r²SCAN's binding energies of gases were off from measurements by -0.1 to +0.1 eV for Sn, -1.2 to -0.3 eV for Ti, -1.1 to -0.3 eV for Cr, +0.3 to +0.4 eV for Fe and +0.2 to +0.9 eV for Co (at most 0.3%), and no other element was tested. A distance between such a line and another element's has that error too, and shifts between like compounds should be surer. On the molecules by which we chose the PAW files, r²SCAN's shifts differed on average from those of all-electron PySCF, whose whole core relaxes, by 0.09 eV for Ti (3%; 3 molecules; 0.10 eV in the final-state part alone), 0.09 eV for Cl (3%; 7 molecules; 0.03 eV in the final-state part alone), 0.03 eV for O (2%; 8 molecules; 0.05 eV in the final-state part alone), 0.15 eV for Al (6%; 6 molecules; 0.09 eV in the final-state part alone) and 0.04 eV for N (1%; 8 molecules; 0.02 eV in the final-state part alone). In tests on a few insulators and semiconductors, a line moved by 0.03 eV on average and 0.16 at most with the holes twice as far apart, at the same coverage (21 holes, in PBEsol); by 0.03 eV on average and 0.10 at most with a thicker slab (9 holes, in PBEsol); by 0.01 eV on average and 0.08 at most with a finer k-mesh (15 holes, in PBEsol); by 0.03 eV on average and 0.13 at most with a cutoff of 600 eV and exact projectors (9 holes, in r²SCAN). Between our thin slabs of one compound, the distance of the substrate's own lines from each other varies by up to about 0.4 eV (0.7 in SrTiO₃). No shift of a surface species from a free molecule was checked against measurements, and such a one also has the error of the face's vacuum level. The lines are for this coverage, and include the field of the species in the other cells. In three PBEsol tests outside metals, a quarter of the coverage moved a line by 0.14 to 0.37 eV, or 14 to 27% of the species' change to the vacuum level. A line also depends on its structure: bonds 0.02 Å shorter moved one molecule's Hf 4f by 0.22 eV.", "substrate": {"about": "Its own lines are of a hole on one atom near the clean slab's middle, which is only 6 Å under its outermost atoms, moved by their initial-state shifts to the mean of that element's atoms there.", "binding_energy_eV": {"Al 2p3/2": {"r²SCAN": 78.35, "HSE06": 78.31, "PBEsol": 78.13}, "N 1s": {"r²SCAN": 401.78, "HSE06": 401.89, "PBEsol": 401.87}}, "electronic_permittivity_in_the_slab's_middle_in_r²SCAN": 4.1, "change_of_the_vacuum_level_from_the_clean_face's_in_r²SCAN_eV": 1.25}, "lines": [{"line": "Ti 2p3/2", "atom": "Ti1", "which_is": "Ti in TiCl4, bonded to 4 Cl, and to 2 O of the surface", "atoms_like_it_with_itself": 1, "bond_lengths_ang": {"Cl": [2.22, 2.22, 2.31, 2.4], "surface O": [2.15, 2.15]}, "height_over_the_clean_face's_outermost_heavy_atom_ang": 1.6, "doubt": "Its energy was slow to settle, probably as electrons drifted into a level that the hole pulls down. So every functional's value may include some or all of that transfer, and a measured line may be split, or lie higher. ", "binding_energy_eV": {"r²SCAN": 463.11, "HSE06": 463.22, "PBEsol": 462.62}, "shifts": [{"from": "free TiCl4's Ti bonded to 4 Cl", "eV": {"r²SCAN": -1.84, "HSE06": -1.74, "PBEsol": -1.94}, "initial-state_part_in_r²SCAN_eV": -0.55, "final-state_part_in_r²SCAN_eV": -1.29}], "in_r²SCAN": {"bader_charge_without_and_with_the_hole_e": [2.14, 1.88], "species'_gain_of_bader_electrons_with_the_hole": 0.3, "correction_for_the_hole's_images_already_included_eV": 4.16}}, {"line": "Cl 2p3/2", "atom": "Cl2", "which_is": "Cl in TiCl4, bonded to Ti", "atoms_like_it_with_itself": 4, "bond_lengths_ang": {"Ti": [2.31]}, "height_over_the_clean_face's_outermost_heavy_atom_ang": 1.3, "binding_energy_eV": {"r²SCAN": 203.01, "HSE06": 203.04, "PBEsol": 203.0}, "shifts": [{"from": "free TiCl4's Cl bonded to Ti", "eV": {"r²SCAN": -3.01, "HSE06": -3.03, "PBEsol": -3.03}, "initial-state_part_in_r²SCAN_eV": -1.89, "final-state_part_in_r²SCAN_eV": -1.12}], "in_r²SCAN": {"bader_charge_without_and_with_the_hole_e": [-0.6, 0.05], "species'_gain_of_bader_electrons_with_the_hole": 0.13, "range_of_the_like_atoms'_initial-state_shifts_from_this_one_eV": [-0.06, 0.24], "correction_for_the_hole's_images_already_included_eV": 4.11}}, {"line": "O 1s", "atom": "O3", "which_is": "surface O bonded to H and Al, and to Ti of the species", "atoms_like_it_with_itself": 2, "bond_lengths_ang": {"H": [0.98], "Al": [1.77], "species Ti": [2.15]}, "hydrogen_bonds": ["donated to O, 2.01 Å from the H"], "height_over_the_clean_face's_outermost_heavy_atom_ang": 0.0, "binding_energy_eV": {"r²SCAN": 536.9, "HSE06": 536.91, "PBEsol": 536.8}, "in_r²SCAN": {"bader_charge_without_and_with_the_hole_e": [-1.47, -0.9], "correction_for_the_hole's_images_already_included_eV": 3.93}}], "agreement_of_the_functionals": {"shifts_whose_sign_they_agree_on": 2, "shifts_whose_sign_they_disagree_on": 0, "their_mean_span": "0.11 eV, or 5% of the shifts' mean size"}, "clean_face's_top_atoms'_binding_energies_in_r²SCAN_eV": ["O bonded to H and Al, 0.0 Å deep: 536.44"], "structure": {"about": "In Å, with z along the outward normal. The atoms with lines are numbered, and the rest of the species and the slab's nearest atoms follow.", "cell_ang": [[10.556, 0.0, 0.0], [-4.685, 8.773, 0.0], [0.0, 0.0, 26.0]], "atoms": ["Ti1 0.00 0.00 0.00", "Cl2 -1.08 2.02 -0.24", "O3 -1.29 -0.69 -1.58", "Cl 1.54 0.73 1.42", "Cl -1.46 -0.87 1.42", "Cl 1.12 -2.09 -0.33", "H -2.05 -1.16 -1.18", "Al -1.63 -0.22 -3.25", "O 1.29 0.69 -1.58", "H -0.29 -2.65 -2.34", "H 2.36 -1.23 -2.34", "H 2.10 1.06 -1.17", "H 0.03 3.20 -2.33", "H -2.68 1.75 -2.33", "H -3.70 4.00 -0.83", "H -1.27 5.29 -0.83", "O -3.80 -2.07 -1.60", "N 0.01 -0.01 -4.14", "N -2.53 1.43 -3.30", "N -2.72 -1.46 -4.14", "N -0.18 -2.95 -3.31", "N 2.56 -1.49 -3.31", "N 0.22 2.90 -3.30", "O -0.70 5.25 -1.60", "O -3.98 3.51 -1.60", "Al 1.09 1.23 -3.25", "Al 0.89 -1.67 -4.15", "Al -1.85 -3.12 -4.14"]}, "run_times": ["the ground state of a slab in VASP, in PBEsol and then r²SCAN and then HSE06, with its answer to a field (137 atoms): 1,075 s on 16 vCPUs (AMD EPYC).", "a core hole of a slab in VASP, in PBEsol and then r²SCAN and then HSE06, 3 runs (137 atoms): 520 to 852 s each on 16 vCPUs (AMD EPYC, Intel Xeon)."]}